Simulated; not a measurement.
{"material": "amorphous Ba₀.₆Hf₀.₄O₁.₄ on 4H-SiC", "family": "amorphous insulators on GaN and silicon carbide", "design": {"channel": "4H-SiC", "host": "Ba", "guest": "Hf", "share": 0.4, "nitrogen": 0}, "what": "one cell of amorphous Ba₀.₆Hf₀.₄O₁.₄", "formula": "Ba24Hf16O56", "method": "Quenched from the melt with the learned potential PET-MAD, which also gave the vibrations, and relaxed with its cell in r²SCAN (our DFT code). The gap with vibrations is from one snapshot, so its difference from the gap at rest is noisy. A gap is at Γ. It passes over one filled level for every 20 anions, and up to as many empty ones that are spread over fewer than ten atoms. The optical permittivity is from r²SCAN in VASP.", "check_against_measurements": {"summary": "Barriers for holes were compared with 18 photoemission values from three groups, mostly of simple oxides on GaN. A change of insulator within one group's values was 0.63 eV off, against 1.03 eV for predicting no change, but among the metal oxides alone it was hardly better than predicting no change. Barriers for electrons failed the same check (1.6 eV off, no better than no change), and oxynitrides, the interface's own dipole and the other properties are unchecked.", "properties": {"barrier for holes": {"bar": "missed, with an error in a change of 0.63 eV, where 0.5 was allowed and predicting no change gives 1.03", "least_change_taken_as_resolved": "0.65 eV"}}, "failed": {"barrier for electrons": "an error in a change of 1.63 eV, against a bar of 0.50 and 1.60 for predicting no change"}}, "known_limit": "Against 12 measured cases on GaN and SiC, ten of this method's conduction edges were within about 0.8 eV, as often high as low. MgO's was about 3 eV too low, and that of an oxide of Al and Ti 1.5 eV too high. So a change in the barrier for electrons between insulators was no better than predicting none.", "caveats": ["By our own rule, a cell is partly crystallised if its cations' strongest Bragg peak is over half a perfect crystal's. Glassy ones have 0.15 to 0.4 of it, and some lie between.", "The hybrid's gaps of these glasses can miss those of real films by about 2 eV either way. Silica's is 9.9 eV against a measured 8.9 (Afanas'ev and Stesmans, 2000), and MgO's barriers on GaN are 2.3 eV for holes and 0.1 for electrons, against a measured 1.2 and 2.8 (Supardan and colleagues, 2019)."], "quench_ps": 13.8, "partly_crystallised": false, "density_g_cm3": 6.245, "optical_permittivity_zz": 3.45, "gap_ev": {"r2scan": 3.32, "hse06": 4.22, "dielectric_dependent_pbe0": 5.291, "dielectric_dependent_pbe0_with_vibrations": 5.168}, "cations": {"Ba": {"anions_around": 5.542, "median_bond_angstrom": 2.674}, "Hf": {"anions_around": 5.5, "median_bond_angstrom": 2.075}}, "largest_force_left_ev_angstrom": 0.044, "structure_from_learned_potential": {"lattice_angstrom": [[12.358, 0.0, 0.0], [0.0, 12.358, 0.0], [0.0, 0.0, 12.358]], "sites_fractional": [["Hf", 0.9464, 0.9339, 0.0219], ["Ba", 0.2632, 0.6722, 0.8821], ["O", 0.8977, 0.806, 0.6826], ["Ba", 0.562, 0.3605, 0.4959], ["O", 0.0166, 0.3216, 0.8398], ["O", 0.4119, 0.512, 0.8281], ["O", 0.2802, 0.3071, 0.8489], ["Ba", 0.0055, 0.115, 0.2581], ["O", 0.8242, 0.0317, 0.0727], ["Hf", 0.324, 0.2417, 0.2458], ["O", 0.6035, 0.0104, 0.9126], ["O", 0.7107, 0.2341, 0.577], ["Ba", 0.6649, 0.4085, 0.8715], ["Hf", 0.8412, 0.9609, 0.7243], ["O", 0.0463, 0.4726, 0.6785], ["O", 0.9824, 0.6025, 0.2012], ["O", 0.1389, 0.4949, 0.8812], ["O", 0.2304, 0.305, 0.1294], ["O", 0.6209, 0.6366, 0.7718], ["Hf", 0.7109, 0.8962, 0.5094], ["Ba", 0.8525, 0.648, 0.0517], ["O", 0.1389, 0.771, 0.7178], ["Ba", 0.9097, 0.2698, 0.6705], ["O", 0.4297, 0.2368, 0.627], ["Ba", 0.7919, 0.6298, 0.6632], ["O", 0.9528, 0.6557, 0.8486], ["Hf", 0.2448, 0.9947, 0.3493], ["O", 0.8274, 0.0239, 0.5661], ["O", 0.0888, 0.9509, 0.338], ["Hf", 0.595, 0.6066, 0.1602], ["Ba", 0.2602, 0.2362, 0.5112], ["Hf", 0.0095, 0.8008, 0.8008], ["Hf", 0.9683, 0.4851, 0.8439], ["Ba", 0.6589, 0.2954, 0.1744], ["O", 0.3136, 0.8441, 0.3549], ["O", 0.9129, 0.4719, 0.9932], ["O", 0.4945, 0.606, 0.2866], ["Ba", 0.1735, 0.6054, 0.5997], ["O", 0.7118, 0.637, 0.2605], ["O", 0.5976, 0.7343, 0.0709], ["O", 0.476, 0.6099, 0.528], ["Ba", 0.0216, 0.866, 0.5146], ["Ba", 0.1252, 0.2158, 0.9739], ["Ba", 0.2996, 0.5568, 0.3276], ["O", 0.7954, 0.1053, 0.7959], ["O", 0.5077, 0.268, 0.8474], ["O", 0.5575, 0.9708, 0.2239], ["Ba", 0.193, 0.0407, 0.7167], ["O", 0.9265, 0.831, 0.1358], ["O", 0.605, 0.4739, 0.0769], ["O", 0.7261, 0.0015, 0.3779], ["O", 0.5976, 0.7942, 0.4419], ["O", 0.822, 0.7941, 0.4571], ["Hf", 0.5927, 0.6382, 0.419], ["Ba", 0.5849, 0.1152, 0.6934], ["Hf", 0.7375, 0.0846, 0.9455], ["O", 0.3318, 0.8418, 0.9835], ["O", 0.6335, 0.1958, 0.3614], ["O", 0.6919, 0.8946, 0.6747], ["O", 0.5563, 0.9999, 0.5063], ["O", 0.3928, 0.104, 0.3378], ["Ba", 0.1075, 0.7636, 0.2366], ["Hf", 0.7671, 0.1452, 0.4577], ["Ba", 0.4157, 0.827, 0.176], ["Ba", 0.8967, 0.5943, 0.3793], ["Hf", 0.4878, 0.5899, 0.7036], ["O", 0.8584, 0.898, 0.8868], ["O", 0.2801, 0.4202, 0.6514], ["O", 0.0057, 0.9733, 0.7379], ["O", 0.8894, 0.2149, 0.3971], ["O", 0.5386, 0.432, 0.6792], ["O", 0.4575, 0.2536, 0.1508], ["O", 0.1942, 0.1578, 0.3134], ["O", 0.6885, 0.2226, 0.9945], ["O", 0.2472, 0.0058, 0.5127], ["Ba", 0.3776, 0.426, 0.0215], ["Ba", 0.4493, 0.13, 0.9851], ["Ba", 0.4055, 0.8441, 0.5398], ["Hf", 0.5471, 0.0579, 0.3541], ["O", 0.4049, 0.7281, 0.7274], ["O", 0.701, 0.5432, 0.4788], ["O", 0.128, 0.232, 0.6694], ["O", 0.0634, 0.0368, 0.0577], ["O", 0.832, 0.4504, 0.7612], ["O", 0.275, 0.5865, 0.1339], ["Ba", 0.7362, 0.8665, 0.2246], ["Ba", 0.5595, 0.8104, 0.8703], ["O", 0.2558, 0.0613, 0.9208], ["Ba", 0.0961, 0.4748, 0.0988], ["Hf", 0.1583, 0.3703, 0.7519], ["Hf", 0.212, 0.9443, 0.015], ["Hf", 0.4108, 0.3466, 0.7452], ["O", 0.2587, 0.9662, 0.167], ["O", 0.0867, 0.6759, 0.4302], ["O", 0.3435, 0.3574, 0.3506], ["O", 0.0838, 0.8491, 0.9493]]}, "structure_after_r2scan": {"lattice_angstrom": [[12.47, -0.181, -0.378], [-0.181, 12.129, 0.184], [-0.378, 0.184, 12.406]], "sites_fractional": [["Hf", 0.9312, 0.9271, 0.02], ["Ba", 0.289, 0.6746, 0.8638], ["O", 0.8949, 0.813, 0.6849], ["Ba", 0.578, 0.3738, 0.4794], ["O", 0.0257, 0.3235, 0.8358], ["O", 0.4202, 0.5034, 0.8197], ["O", 0.2615, 0.3013, 0.8417], ["Ba", 0.9942, 0.1272, 0.2431], ["O", 0.8211, 0.0326, 0.0718], ["Hf", 0.3284, 0.2472, 0.2472], ["O", 0.6026, 0.0126, 0.8989], ["O", 0.7126, 0.2288, 0.5656], ["Ba", 0.6561, 0.4122, 0.8687], ["Hf", 0.8387, 0.9664, 0.7203], ["O", 0.04, 0.4902, 0.6803], ["O", 0.9993, 0.5842, 0.2196], ["O", 0.1521, 0.5095, 0.8832], ["O", 0.2396, 0.3365, 0.1374], ["O", 0.6188, 0.6273, 0.7575], ["Hf", 0.6871, 0.8941, 0.5052], ["Ba", 0.852, 0.6133, 0.0791], ["O", 0.14, 0.7798, 0.7268], ["Ba", 0.8949, 0.2808, 0.675], ["O", 0.3849, 0.1929, 0.6688], ["Ba", 0.8004, 0.6246, 0.6671], ["O", 0.9487, 0.6568, 0.8534], ["Hf", 0.2347, 0.999, 0.346], ["O", 0.8267, 0.018, 0.5572], ["O", 0.0746, 0.9624, 0.3347], ["Hf", 0.5787, 0.6018, 0.16], ["Ba", 0.2517, 0.2385, 0.5075], ["Hf", 0.0131, 0.8031, 0.8025], ["Hf", 0.9819, 0.4888, 0.8542], ["Ba", 0.6623, 0.2921, 0.1693], ["O", 0.2912, 0.8379, 0.3542], ["O", 0.9617, 0.4619, 0.0099], ["O", 0.5523, 0.536, 0.3147], ["Ba", 0.1735, 0.6244, 0.5977], ["O", 0.7122, 0.657, 0.2642], ["O", 0.6001, 0.7428, 0.0755], ["O", 0.5095, 0.6005, 0.5171], ["Ba", 0.024, 0.8963, 0.5248], ["Ba", 0.1247, 0.2311, 0.9854], ["Ba", 0.3664, 0.5547, 0.3474], ["O", 0.7914, 0.1135, 0.7857], ["O", 0.4879, 0.278, 0.8773], ["O", 0.5447, 0.9937, 0.1981], ["Ba", 0.2002, 0.0702, 0.7298], ["O", 0.9087, 0.8173, 0.1312], ["O", 0.6299, 0.4843, 0.0743], ["O", 0.7131, 0.9969, 0.3724], ["O", 0.5705, 0.8045, 0.4111], ["O", 0.7652, 0.7568, 0.4795], ["Hf", 0.6403, 0.6462, 0.4156], ["Ba", 0.5781, 0.1134, 0.684], ["Hf", 0.7395, 0.0869, 0.9352], ["O", 0.2957, 0.8282, 0.002], ["O", 0.6267, 0.1963, 0.3533], ["O", 0.6841, 0.8997, 0.6717], ["O", 0.5527, 0.0036, 0.5013], ["O", 0.3868, 0.0964, 0.3357], ["Ba", 0.0918, 0.7727, 0.2578], ["Hf", 0.7633, 0.1437, 0.4481], ["Ba", 0.4085, 0.8273, 0.1782], ["Ba", 0.9087, 0.5699, 0.3938], ["Hf", 0.4868, 0.574, 0.6833], ["O", 0.8269, 0.9083, 0.8865], ["O", 0.2754, 0.4212, 0.644], ["O", 0.0017, 0.9794, 0.7561], ["O", 0.8742, 0.219, 0.3746], ["O", 0.5227, 0.4058, 0.6694], ["O", 0.4541, 0.25, 0.1519], ["O", 0.1924, 0.1654, 0.302], ["O", 0.6979, 0.2255, 0.9869], ["O", 0.2343, 0.0061, 0.5087], ["Ba", 0.394, 0.4147, 0.0114], ["Ba", 0.4554, 0.1053, 0.0002], ["Ba", 0.401, 0.8459, 0.5308], ["Hf", 0.5417, 0.0566, 0.3411], ["O", 0.3803, 0.6962, 0.6819], ["O", 0.7286, 0.5279, 0.4864], ["O", 0.108, 0.245, 0.6481], ["O", 0.0497, 0.0357, 0.0587], ["O", 0.8359, 0.4464, 0.784], ["O", 0.4149, 0.5982, 0.1457], ["Ba", 0.7206, 0.8718, 0.2064], ["Ba", 0.6269, 0.8024, 0.8712], ["O", 0.249, 0.0646, 0.9352], ["Ba", 0.1345, 0.515, 0.0993], ["Hf", 0.1499, 0.3743, 0.7375], ["Hf", 0.1923, 0.9452, 0.0233], ["Hf", 0.3971, 0.3331, 0.7515], ["O", 0.2464, 0.9671, 0.1729], ["O", 0.0526, 0.7072, 0.4491], ["O", 0.3622, 0.3501, 0.3619], ["O", 0.062, 0.848, 0.9572]]}, "run_times": ["r²SCAN and HSE06 on the channel's crystal in our DFT code (8 atoms): 8 s on 16 vCPUs (Intel Xeon).", "melt, quench and vibrations of the glass with PET-MAD, 6 runs (96 atoms): 1,616 to 1,726 s each on 4 vCPUs (AMD EPYC).", "r²SCAN relaxation of the glass in our DFT code, 6 runs (96 atoms): 256 to 1,363 s each on 16 vCPUs (AMD EPYC, Intel Xeon).", "levels of the glass in our DFT code, once with HSE06 and twice with dielectric-dependent PBE0, 6 runs (96 atoms): 517 to 951 s each on 16 vCPUs (AMD EPYC).", "melt and quench of the insulator on the channel with PET-MAD, 10 runs (264 atoms): 1,079 to 1,382 s each on 16 vCPUs (AMD EPYC).", "r²SCAN relaxation of the stack in our DFT code, 10 runs (360 atoms): 238 to 875 s each on 16 vCPUs (Intel Xeon)."]}